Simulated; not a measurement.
{"formula": "CdZn4Se5", "space_group": "P3m1", "property": "electric field gradients and quadrupole couplings", "method": {"name": "r²SCAN", "program": "dft", "known_error": "In our tests on 74 crystals, 83 quadrupole couplings of various elements lay typically 10% from the measured ones, and within 25% four times in five, though small ones can be far off."}, "notes": ["The gradients are for atoms at rest. Vzz is the tensor's principal value of largest size. A coupling is the size of eQVzz/h, for the isotope's tabulated quadrupole moment Q (Stone, IAEA, INDC(NDS)-0833, 2021). A site's number counts its element's sites in the structure's order.", "The remaining notes are on the crystal's structure and ground state.", "The gap in r²SCAN is typically 20 to 30% too narrow, by our tests."], "caution": "The crystal's structure or ground state is in some doubt; see the notes after the results.", "structure": {"cell": {"a": 4.056, "c": 33.552}, "sites": [["Cd", "1a", 0, 0, 0], ["Cd", "1a", 0, 0, 0.2086], ["Zn", "1a", 0, 0, 0.4083], ["Zn", "1a", 0, 0, 0.6026], ["Zn", "1a", 0, 0, 0.7969], ["Zn", "1b", "1/3", "2/3", 0.1024], ["Zn", "1b", "1/3", "2/3", 0.3112], ["Zn", "1b", "1/3", "2/3", 0.5055], ["Zn", "1b", "1/3", "2/3", 0.6997], ["Zn", "1b", "1/3", "2/3", 0.8938], ["Se", "1a", 0, 0, 0.0787], ["Se", "1a", 0, 0, 0.2872], ["Se", "1a", 0, 0, 0.4816], ["Se", "1a", 0, 0, 0.6758], ["Se", "1a", 0, 0, 0.8701], ["Se", "1b", "1/3", "2/3", 0.1753], ["Se", "1b", "1/3", "2/3", 0.3844], ["Se", "1b", "1/3", "2/3", 0.5787], ["Se", "1b", "1/3", "2/3", 0.773], ["Se", "1b", "1/3", "2/3", 0.9667]], "relaxed_in": "r²SCAN", "starting_structure": "a calculated one from the Alexandria database"}, "values": {"sites": {"Cd1": {"Vzz_1e21_V_per_m2": -0.6, "asymmetry": 0.0}, "Cd2": {"Vzz_1e21_V_per_m2": -0.54, "asymmetry": 0.0}, "Zn1": {"Vzz_1e21_V_per_m2": -0.4, "asymmetry": 0.0, "Vzz_axis": "along c (towards a neighbouring Se)", "isotope": "67Zn", "quadrupole_coupling_size_MHz": 1.17, "highest_NQR_line_MHz": 0.35}, "Zn2": {"Vzz_1e21_V_per_m2": -0.4, "asymmetry": 0.0, "Vzz_axis": "along c (towards a neighbouring Se)", "isotope": "67Zn", "quadrupole_coupling_size_MHz": 1.19, "highest_NQR_line_MHz": 0.356}, "Zn3": {"Vzz_1e21_V_per_m2": -0.43, "asymmetry": 0.0, "Vzz_axis": "along c (towards a neighbouring Se)", "isotope": "67Zn", "quadrupole_coupling_size_MHz": 1.28, "highest_NQR_line_MHz": 0.383}, "Zn4": {"Vzz_1e21_V_per_m2": 0.042, "asymmetry": 0.0, "Vzz_axis": "along c (towards a neighbouring Se)", "isotope": "67Zn", "quadrupole_coupling_size_MHz": 0.125, "highest_NQR_line_MHz": 0.038}, "Zn5": {"Vzz_1e21_V_per_m2": -0.5, "asymmetry": 0.0, "Vzz_axis": "along c (towards a neighbouring Se)", "isotope": "67Zn", "quadrupole_coupling_size_MHz": 1.46, "highest_NQR_line_MHz": 0.438}, "Zn6": {"Vzz_1e21_V_per_m2": -0.4, "asymmetry": 0.0, "Vzz_axis": "along c (towards a neighbouring Se)", "isotope": "67Zn", "quadrupole_coupling_size_MHz": 1.19, "highest_NQR_line_MHz": 0.356}, "Zn7": {"Vzz_1e21_V_per_m2": -0.4, "asymmetry": 0.0, "Vzz_axis": "along c (towards a neighbouring Se)", "isotope": "67Zn", "quadrupole_coupling_size_MHz": 1.19, "highest_NQR_line_MHz": 0.356}, "Zn8": {"Vzz_1e21_V_per_m2": 0.137, "asymmetry": 0.0, "Vzz_axis": "along c (towards a neighbouring Se)", "isotope": "67Zn", "quadrupole_coupling_size_MHz": 0.404, "highest_NQR_line_MHz": 0.121}, "Se1": {"Vzz_1e21_V_per_m2": 0.131, "asymmetry": 0.0}, "Se2": {"Vzz_1e21_V_per_m2": 0.24, "asymmetry": 0.0}, "Se3": {"Vzz_1e21_V_per_m2": -0.44, "asymmetry": 0.0}, "Se4": {"Vzz_1e21_V_per_m2": -0.44, "asymmetry": 0.0}, "Se5": {"Vzz_1e21_V_per_m2": -0.54, "asymmetry": 0.0}, "Se6": {"Vzz_1e21_V_per_m2": 8.67, "asymmetry": 0.0}, "Se7": {"Vzz_1e21_V_per_m2": -0.42, "asymmetry": 0.0}, "Se8": {"Vzz_1e21_V_per_m2": -0.45, "asymmetry": 0.0}, "Se9": {"Vzz_1e21_V_per_m2": -0.42, "asymmetry": 0.0}, "Se10": {"Vzz_1e21_V_per_m2": 8.66, "asymmetry": 0.0}}}, "ground_state": {"method": "r²SCAN", "program": "dft", "energy_above_hull_meV_per_atom": 20, "magnetic_order": "none"}, "notes_on_the_results": {"notes": ["The remaining notes are on the crystal's structure and ground state.", "Another structure of this formula, one from the Materials Project in space group I-4m2, lies 11 meV per atom below the crystal."]}, "run_times": {"this_property": ["r²SCAN single point with electric field gradients (20 atoms, 144 k-points): 25 s on 16 vCPUs (AMD EPYC)."]}}